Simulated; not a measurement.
{"formula": "FeCoPt2", "space_group": "P4/mmm", "property": "magnetic ground state among collinear orders", "method": {"name": "r²SCAN", "program": "dft", "known_error": "On metals of V to Ni other than oxides and halides in our tests, it told rightly whether a magnet has a net moment or is an antiferromagnet in 82 of 96, made strong magnets' net moments 14% too large on average, and gave moments to 13 of 22 that have no magnetic order. Its competing phases and elements may have used one too. Put on one zero, their energies agreed within 0.13 meV per atom in nine of ten, but about one magnetic run in fifty ended in another state."}, "notes": ["The moments are spins alone, and a site's is that within a sphere whose radius is about 0.4 of its atom's shortest bond.", "The values with spin–orbit coupling rest on a further run, with no atom moved and the spins started along c. All the others leave it out.", "Moments that are too large can reverse the polarisation's sign, as they do in iron.", "In our tests r²SCAN made most magnetic metals' net moments too large, a few by over half. A weak moment can be several times too large, and even a large one may not be real."], "caution": "Some of these results are doubtful; see the notes after them.", "structure": {"cell": {"a": 3.831, "c": 3.721}, "sites": [["Fe", "1a", 0, 0, 0], ["Co", "1c", 0.5, 0.5, 0], ["Pt", "2e", 0, 0.5, 0.5]], "relaxed_in": "r²SCAN", "starting_structure": "a calculated one from the Open Quantum Materials Database"}, "values": {"magnetic_order": "ferromagnetic", "kind_of_order_is_decided_in_this_method": true, "net_moment_μB_per_formula_unit": 5.96, "magnetisation_T": 1.27, "site_moments_μB": {"Fe": 3.37, "Co": 2.12, "Pt": 0.38}, "spin_polarisation_at_fermi_level_percent": -34, "with_spin_orbit": {"sizes_of_spin_moments_μB": {"Fe": 3.37, "Co": 2.12, "Pt": 0.38}, "net_spin_moment_μB_per_formula_unit": 5.96}, "without_it_on_the_same_k_points": {"sizes_of_spin_moments_μB": {"Fe": 3.38, "Co": 2.13, "Pt": 0.38}, "net_spin_moment_μB_per_formula_unit": 5.99}, "list_of_orders": [{"order": "parallel spins", "energy_meV_per_magnetic_atom": 0}, {"order": "spins opposed in none of the Co–Fe pairs at 2.71 Å, half of the Fe–Fe pairs at 3.72 Å and none of the Co–Co pairs at 3.83 Å", "energy_meV_per_magnetic_atom": 31}, {"order": "spins opposed in none of the Co–Fe pairs at 2.71 Å, all of the Fe–Fe pairs at 3.72 Å and none of the Co–Co pairs at 3.83 Å", "energy_meV_per_magnetic_atom": 38}, {"order": "spins opposed in all of the Co–Fe pairs at 2.71 Å, all of the Fe–Fe pairs at 3.72 Å and none of the Co–Co pairs at 3.83 Å", "energy_meV_per_magnetic_atom": 166}, {"order": "Co opposed to Fe (spins opposed in all of the Co–Fe pairs at 2.71 Å, none of the Fe–Fe pairs at 3.72 Å and none of the Co–Co pairs at 3.83 Å)", "energy_meV_per_magnetic_atom": 411}]}, "ground_state": {"method": "r²SCAN", "program": "dft", "energy_above_hull_meV_per_atom": 0}, "notes_on_the_results": {"notes": ["By their coarse meshes of k-points, the list's energies can be several meV off.", "The polarisation is averaged over about 0.1 eV, and is negative since it favours the minority spin.", "Only estimates put some other structures of this formula higher, so one may still be lower. They rest partly on a stored DFT result in the DFT code's r²SCAN+rVV10, shifted by a fit to the scale of the DFT code's r²SCAN, and partly on a structure that a learned potential relaxed, and DFT didn't.", "This is the lowest state found from 13 collinear starts. The list's distances and energies, per Fe or Co atom, are from rougher runs with fewer k-points, on the structure relaxed from parallel spins. With the two compared states relaxed and with the full k-points, the best other state (spins opposed in none of the Co–Fe pairs at 2.71 Å, all of Fe–Fe at 3.72 Å and none of Co–Co at 3.83 Å) lies 22 meV per Fe or Co atom higher. The list leaves out further states, from +110 up.", "The best other state, which lay at +38 meV per Fe or Co atom in the rougher runs, has relaxed into a structure that differs from the ground state's by a strain of up to 2.5%. A start with parallel spins that is relaxed from there reaches no clearly lower form."]}}